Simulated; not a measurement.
{"formula": "LaMg2Sb2", "space_group": "Cmcm", "property": "relaxed structure and formation energy", "method": {"name": "r²SCAN+rVV10", "program": "dft"}, "notes": ["A learned potential took the relaxation's first steps, and DFT finished it. No distortion of lower symmetry was looked for, except any that an order of spins or orbitals brings, so the crystal may be unstable against one.", "The values with spin–orbit coupling rest on a further run, with no atom moved. All the others leave it out.", "The hull is built from a list of measured and predicted phases of these elements, in the same method. Most of those were relaxed by a learned potential and then loosely by DFT, which in a few left the potential's cell as it was.", "The states at the Fermi level are averaged over about 0.1 eV.", "A label such as Mg1 counts that element's sites, in the structure's order.", "The formation energy is relative to double hcp La, hcp Mg and rhombohedral Sb."], "structure": {"cell": {"a": 4.416, "b": 27.549, "c": 4.391}, "sites": [["La", "4c", 0, 0.1587, 0.25], ["Mg", "4c", 0, 0.5432, 0.25], ["Mg", "4c", 0, 0.9594, 0.25], ["Sb", "4c", 0, 0.3845, 0.25], ["Sb", "4c", 0, 0.75, 0.25]], "relaxed_in": "r²SCAN+rVV10", "before_relaxation": {"source": "a calculated one from the Alexandria database", "space_group": "Cmcm", "cell": {"a": 4.436, "b": 27.465, "c": 4.445}, "sites": [["La", "4c", 0, 0.158, 0.25], ["Mg", "4c", 0, 0.5427, 0.25], ["Mg", "4c", 0, 0.9598, 0.25], ["Sb", "4c", 0, 0.3833, 0.25], ["Sb", "4c", 0, 0.7501, 0.25]]}}, "values": {"formation_energy_eV_per_atom": -0.741, "energy_above_hull_meV_per_atom": 114, "cohesive_energy_eV_per_atom": 3.43, "band_gap_eV": 0.0, "states_at_fermi_level_per_eV_per_atom": 0.29, "unenhanced_sommerfeld_coefficient_mJ_per_K2_per_mol_of_atoms": 0.68, "density_g_per_cm3": 5.36, "volume_Å3_per_atom": 26.71, "magnetic_order": "none", "formation_energy_with_spin_orbit_eV_per_atom": -0.743, "band_gap_with_spin_orbit_eV": 0.0, "states_at_fermi_level_with_spin_orbit_per_eV_per_atom": 0.29, "dimensions_of_bonding": 3, "is_polar": false, "nearest_neighbours_Å": {"Mg–Sb": 2.96, "Sb–Sb": 3.11, "La–Sb": 3.33}, "neighbours": {"La": "8 Sb (4 at 3.33, 2 at 3.34 and 2 at 3.35 Å) and 4 Mg (2 at 3.87 and 2 at 3.92 Å)", "Mg1": "2 Sb at 2.96 Å, 8 Mg (4 at 3.11, 2 at 3.19 and 2 at 3.24 Å) and 2 La at 3.87 Å", "Mg2": "2 Sb at 3.02 Å, 8 Mg (4 at 3.11, 2 at 3.14 and 2 at 3.19 Å) and 2 La at 3.92 Å", "Sb1": "4 Mg (2 at 2.96 and 2 at 3.02 Å) and 4 La at 3.33 Å", "Sb2": "4 Sb at 3.11 Å and 4 La (2 at 3.34 and 2 at 3.35 Å)"}, "lowest_mixture_of_other_formulas": [{"formula": "LaMg3Sb3", "space_group": "R-3", "share_of_atoms": 0.7, "formation_energy_eV_per_atom": -0.786, "structure_is_from": "Alexandria"}, {"formula": "LaSb", "space_group": "Fm-3m", "share_of_atoms": 0.2, "formation_energy_eV_per_atom": -1.52, "structure_is_from": "the Materials Project"}, {"formula": "Mg", "share_of_atoms": 0.1}], "energy_above_that_mixture_meV_per_atom": 113}, "notes_on_the_results": {"notes": ["The crystal lies 114 meV per atom above another structure of this formula, one from Alexandria in space group P-3m1. That structure has a formation energy of −0.855 eV per atom and 28.8 Å³ per atom, and is listed with 5 atoms in its primitive cell. On its own mesh of k-points, that structure's gap is zero in r²SCAN+rVV10.", "No moments survive from a start with parallel spins.", "Its electrons could fill whole bands, but these overlap the next by at least 1.45 eV."], "on_the_method": {"known_error": "On compounds with a large volume per atom in our tests, it missed measured formation enthalpies by 0.06 eV per atom and volumes by 1.7% on average. Its competing phases and elements may have used any of our builds. Put on one zero, their energies agreed within 0.13 meV per atom in nine of ten, but about one magnetic run in fifty ended in another state."}}, "run_times": {"relaxation_and_ground_state": ["The learned potential PET-MAD, first guess at the structure, which DFT may not use (10 atoms): 26 s on 4 vCPUs (Intel Xeon).", "r²SCAN+rVV10 single point, 2 runs (10 atoms): 15 s (120 k-points, light settings) and 22 s (30 k-points, spin-polarised) on 4 vCPUs (Intel Xeon).", "r²SCAN+rVV10 single point, 2 runs (10 atoms): 9 s (120 k-points, spin-polarised, light settings) and 14 s (495 k-points) on 16 vCPUs (Intel Xeon).", "r²SCAN+rVV10 relaxation, 2 runs (10 atoms): 14 s (243 k-points, 6 steps) and 34 s (495 k-points, 4 steps) on 16 vCPUs (Intel Xeon).", "r²SCAN+rVV10 single point with band energies (10 atoms, 168 k-points, bands at 168 k-points): 17 s on 16 vCPUs (Intel Xeon).", "r²SCAN+rVV10 single point with density of states (10 atoms, 100 k-points, 800-point k-mesh for the density of states): 17 s on 16 vCPUs (Intel Xeon).", "r²SCAN+rVV10+SOC single point with density of states (10 atoms, 100 k-points, 800-point k-mesh for the density of states): 55 s on 16 vCPUs (Intel Xeon).", "Together these used 47 vCPU-minutes."]}}